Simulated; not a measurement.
{"formula": "MnSiF6·6H2O", "space_group": "P-3", "property": "effective masses", "method": {"name": "r²SCAN+U+rVV10 without spin–orbit coupling or phonons, as the bare bands' conductivity masses, averaged over each edge's carriers at 300 K", "program": "The DFT code and BoltzTraP2 26.3.1", "known_error": "We have no test on magnets or on crystals of molecules or on bands as narrow as its holes', whose masses depend strongly on the functional and the U, and whose real carriers often hop as small polarons."}, "notes": ["A carrier's mass is the harmonic mean over directions.", "The distance to the next band is the least at one k-point, among the states within 0.1 eV of the edge.", "A density-of-states mass is that of one band with both spins which would hold as many carriers.", "The moments are held in their order, which a real crystal may have lost at 300 K. Another order, even of nearly the same energy, can halve or double a heavy mass.", "Values are capped at 50 mₑ. A heavier mass is only rough, and the interpolation's noise can make it far too light.", "These masses can depend strongly on the U, and with the same U two codes differed by a quarter in one of our tests. Real carriers in such a crystal may hop as small polarons, which are left out.", "The remaining notes are on the crystal's structure and ground state.", "In our tests on oxides of divalent Mn or Ni, the gap in r²SCAN with a U was mostly too narrow, by up to 1.8 eV.", "r²SCAN+U+rVV10 can choose the wrong magnetic order, or give one to a crystal that really has none."], "caution": "The crystal's structure or ground state is in some doubt; see the notes after the results.", "values": {"electron_mass_mₑ": 0.57, "electron_masses_by_direction_mₑ": {"in the ab plane": 0.57, "along c": 0.56}, "electron_density_of_states_mass_mₑ": 0.36, "effective_density_of_conduction_states_at_300_K_per_cm3": 5.3e+18, "conduction_bottom_at": "Γ", "distance_to_the_next_conduction_band_of_its_spin_eV": 1.48, "distance_to_the_conduction_bottom_of_the_other_spin_eV": 0.17, "hole_mass_mₑ": "over 50", "hole_masses_by_direction_mₑ": {"in the ab plane": "over 50", "along c": "over 50"}, "hole_density_of_states_mass_mₑ": 23, "effective_density_of_valence_states_at_300_K_per_cm3": 2.8e+21, "valence_top_at": "Γ", "distance_to_the_next_valence_band_of_its_spin_eV": 0.0, "distance_to_the_valence_top_of_the_other_spin_eV": 2.22}, "structure": {"cell": {"a": 9.467, "c": 9.732}, "sites": [["Mn", "1a", 0, 0, 0], ["Mn", "2d", "1/3", "2/3", 0.3153], ["H", "6g", 0.0224, 0.1919, 0.7751], ["H", "6g", 0.0166, 0.5201, 0.2104], ["H", "6g", 0.1363, 0.6185, 0.0904], ["H", "6g", 0.1375, 0.3116, 0.8881], ["H", "6g", 0.1988, 0.8442, 0.4372], ["H", "6g", 0.1665, 0.4817, 0.5449], ["Si", "1b", 0, 0, 0.5], ["Si", "2d", "1/3", "2/3", 0.8183], ["O", "6g", 0.0397, 0.2063, 0.8737], ["O", "6g", 0.1274, 0.5643, 0.1771], ["O", "6g", 0.1703, 0.4631, 0.4471], ["F", "6g", 0.0266, 0.8684, 0.3998], ["F", "6g", 0.1741, 0.5381, 0.7175], ["F", "6g", 0.2052, 0.6982, 0.918]], "relaxed_in": "r²SCAN+U+rVV10 (U = 1.7 eV on Mn)", "starting_structure": "a measured one from the Crystallography Open Database"}, "ground_state": {"method": "r²SCAN+U+rVV10", "program": "dft", "energy_above_hull_meV_per_atom": 0, "magnetic_order": "ferromagnetic", "kind_of_order_is_decided_in_this_method": false}, "notes_on_the_results": {"notes": ["Holes, whose edge lies at Γ: 430 mₑ in the ab plane and 880 along c, with a harmonic mean of 520. Their density-of-states mass, that of one band with both spins which would hold as many carriers as all their valleys do, is 23.3 mₑ. Two bands of one spin meet at the edge, to within 5 meV. The other spin's edge lies about 2.22 eV lower.", "The remaining notes are on the crystal's structure and ground state.", "Its volume ends 5% smaller than in the measured structure from which it began. The calculation leaves out thermal and zero-point expansion.", "The magnetic order is undecided, since the lowest states are too close to rank with confidence.", "The gap depends on the order: in r²SCAN+U+rVV10 and on the same k-points, another state, with a net moment of 1.7 μB per formula unit, has a gap that is 0.05 eV wider."]}, "run_times": {"this_property": ["r²SCAN+U+rVV10 single point with band energies, 8 runs (78 atoms, 4×4×4 k-mesh, spin-polarised): from 39 s (bands at 1 k-point) to 7.6 min (bands at 160 k-points) on 16 vCPUs (Intel Xeon), summing to 33 min.", "BoltzTraP2, band interpolation and Boltzmann transport (78 atoms, 8 bands, 145 irreducible k-points): 3 s on 4 vCPUs (AMD EPYC).", "Together these used 8.9 vCPU-hours."]}}